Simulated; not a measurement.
{"formula": "C10H17NO5S", "space_group": "C2", "property": "effective masses", "method": {"name": "r²SCAN+rVV10 without spin–orbit coupling or phonons, as the bare bands' conductivity masses, averaged over each edge's carriers at 300 K", "program": "The DFT code and BoltzTraP2 26.3.1"}, "notes": ["A carrier's mass is the harmonic mean over directions.", "The distance to the next band is the least at one k-point, among the states within 0.1 eV of the edge.", "Values are capped at 50 mₑ. A heavier mass is only rough, and the interpolation's noise can make it far too light.", "Coordinates of k are in the reciprocal axes of the conventional cell.", "The remaining notes are on the crystal's structure and ground state.", "In a crystal of molecules, the gap in r²SCAN+rVV10 was typically 35 to 45% narrower than by G₀W₀ in our tests."], "values": {"electron_mass_mₑ": 3.4, "electron_masses_by_direction_mₑ": {"along b": 2.1, "along c": 2.5, "normal to the bc plane": "over 50"}, "electron_density_of_states_mass_mₑ": 4.4, "effective_density_of_conduction_states_at_300_K_per_cm3": 2.3e+20, "conduction_bottom_at": "near k = (0.68, 0, 0.43)", "distance_to_the_next_conduction_band_eV": 0.02, "hole_mass_mₑ": 3.3, "hole_masses_by_direction_mₑ": {"along b": 1.8, "along c": 2.9, "normal to the bc plane": "over 50"}, "hole_density_of_states_mass_mₑ": 4.1, "effective_density_of_valence_states_at_300_K_per_cm3": 2.1e+20, "valence_top_at": "near k = (0.68, 0, 0.43)", "distance_to_the_next_valence_band_eV": 0.07}, "structure": {"cell": {"a": 30.282, "b": 6.952, "c": 5.485, "beta": 93.91}, "sites": [["C", "4c", 0.039, 0, 0.2641], ["C", "4c", 0.1179, 0.8834, 0.267], ["C", "4c", 0.1313, 0.0707, 0.1412], ["C", "4c", 0.1432, 0.7069, 0.1929], ["C", "4c", 0.1806, 0.1026, 0.1826], ["C", "4c", 0.1981, 0.1891, 0.3972], ["C", "4c", 0.2093, 0.0347, 0.0142], ["C", "4c", 0.2279, 0.6289, 0.7206], ["C", "4c", 0.2437, 0.2024, 0.4448], ["C", "4c", 0.2452, 0.5464, 0.9373], ["H", "4c", -0.0027, 0.3987, 0.7286], ["H", "4c", 0.0055, 0.9418, 0.2494], ["H", "4c", 0.0417, 0.1212, 0.141], ["H", "4c", 0.0475, 0.0433, 0.4521], ["H", "4c", 0.0612, 0.7179, 0.2747], ["H", "4c", 0.0669, 0.8224, 0.0108], ["H", "4c", 0.1136, 0.1808, 0.8228], ["H", "4c", 0.1141, 0.1912, 0.2234], ["H", "4c", 0.1208, 0.9039, 0.4653], ["H", "4c", 0.1309, 0.5779, 0.2792], ["H", "4c", 0.14, 0.6866, -0.0047], ["H", "4c", 0.1781, 0.7225, 0.2495], ["H", "4c", 0.1761, 0.2462, 0.528], ["H", "4c", 0.1957, 0.9702, 0.8459], ["H", "4c", 0.1923, 0.6351, 0.6809], ["H", "4c", 0.2235, 0.4878, 0.0679], ["H", "4c", 0.2434, 0.7705, 0.3877], ["O", "4c", 0.0285, 0.3555, 0.7749], ["O", "4c", 0.0506, 0.471, 0.3791], ["O", "4c", 0.0531, 0.6889, 0.7206], ["O", "4c", 0.1048, 0.4185, 0.7203], ["O", "4c", 0.1166, 0.0514, 0.8912], ["N", "4c", 0.0698, 0.8466, 0.1971], ["S", "4c", 0.0613, 0.492, 0.6455]], "relaxed_in": "r²SCAN+rVV10", "starting_structure": "a measured one from the Crystallography Open Database"}, "ground_state": {"method": "r²SCAN+rVV10", "program": "dft", "energy_above_hull_meV_per_atom": 143, "magnetic_order": "none"}, "notes_on_the_results": {"notes": ["Electrons, whose edge lies at a point near k = (0.68, 0, 0.43): 2.06 mₑ along b, 2.47 along c and 3400 normal to the bc plane, with a harmonic mean of 3.37. Their density-of-states mass, with all bands and valleys, is 4.42 mₑ. At the edge's own wavevector, the next band lies 0.12 eV higher. Among the states within 0.1 eV of the edge, that vertical distance falls to about 0.02 eV.", "Holes, whose edge lies at a point near k = (0.68, 0, 0.43): 1.81 mₑ along b, 2.89 along c and 14000 normal to the bc plane, with a harmonic mean of 3.33. Their density-of-states mass, with all bands and valleys, is 4.06 mₑ. At the edge's own wavevector, the next band lies 0.07 eV lower. Among the states within 0.1 eV of the edge, that vertical distance is no smaller.", "The remaining notes are on the crystal's structure and ground state.", "Its volume ends 5% smaller than in the measured structure from which it began. The calculation leaves out thermal and zero-point expansion."], "on_the_method": {"known_error": "We have no test on crystals of molecules or on bands as narrow as its electrons' and holes', whose masses depend strongly on the functional, and whose real carriers often hop as small polarons."}}, "run_times": {"this_property": ["r²SCAN+rVV10 single point with band energies, 6 runs (68 atoms, 25 k-points): from 20 s (bands at 2 k-points) to 3.7 min (bands at 320 k-points) on 16 vCPUs (Intel Xeon), summing to 11 min.", "BoltzTraP2, band interpolation and Boltzmann transport (68 atoms, 8 bands, 474 irreducible k-points): 4 s on 4 vCPUs (AMD EPYC).", "Together these used 2.9 vCPU-hours."]}}